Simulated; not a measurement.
{"series": "Defects on Zn's site in ZnTe, at a charge of 0, as scatterers of heat", "what_changes": "the guest", "about": "These values are gathered from the members' own records, and the series may have further members that aren't given here. A pair of members is compared in the methods that have both. The methods disagree on it if two put it in opposite orders, each by more than any stated margin, and it's otherwise too close to tell if one is within that margin. Signs are counted likewise. A percentage is null where the mean size is within the margin. Agreement between methods doesn't show that they're right.", "quantities": [{"quantity": "the thermal resistivity that 1e20 defects per cm³ add at 300 K, in m K/kW", "methods_and_checks": ["Each value is from VASP's force constants in that method, our T-matrix for one defect, and phono3py's Boltzmann equation, with our own sum over the three lowest branches. HSE06 and PBEsol take part of their force constants from r²SCAN, so the three aren't independent. Scattering by free carriers is left out, and for dopants that give them the measured added resistivity is typically four times r²SCAN's. For other impurities r²SCAN's is typically off by a factor of 1.6, either way. Both missed our pass mark of 1.5. Defects nearly always lower the conductivity, so the tally of signs says little here."], "members": [{"member": "C", "r²SCAN": 41.0, "HSE06": 48.4, "PBEsol": 43.3}, {"member": "Mg", "r²SCAN": 6.09, "HSE06": 5.97, "PBEsol": 9.88}, {"member": "Si", "note": "In r²SCAN the guest has moved 1.8 Å off the site of the Zn that it replaces, so it isn't a plain substitution, and is more like an interstitial beside a vacancy.", "r²SCAN": 42.5, "HSE06": 44.7, "PBEsol": 49.2}, {"member": "Fe", "r²SCAN": 3.29}, {"member": "Ge", "r²SCAN": 78.3, "HSE06": 78.2, "PBEsol": 89.3}, {"member": "Cd", "r²SCAN": 13.1, "HSE06": 11.9, "PBEsol": 14.5}, {"member": "Sn", "note": "In r²SCAN the guest has moved 1.7 Å off the site of the Zn that it replaces, so it isn't a plain substitution, and is more like an interstitial beside a vacancy.", "r²SCAN": 64.5, "HSE06": 66.8, "PBEsol": 73.3}], "agreement": {"all methods": {"on_each_member's_sign": {"agree": 6, "disagree": 0}, "on_each_pair's_order": {"agree": 14, "disagree": 1}}, "HSE06 against r²SCAN": {"on_each_member's_sign": {"agree": 6, "disagree": 0}, "on_each_pair's_order": {"agree": 14, "disagree": 1}, "mean_difference": 1.75, "mean_absolute_difference_as_percent_of_the_mean_size": 5.4, "mean_absolute_difference_in_changes_between_members_as_percent_of_their_mean_size": 10.2}, "PBEsol against r²SCAN": {"on_each_member's_sign": {"agree": 6, "disagree": 0}, "on_each_pair's_order": {"agree": 15, "disagree": 0}, "mean_difference": 5.66, "mean_absolute_difference_as_percent_of_the_mean_size": 13.8, "mean_absolute_difference_in_changes_between_members_as_percent_of_their_mean_size": 13.6}}}, {"quantity": "the fall in the conductivity, as a mean over directions, at 300 K with 1e20 defects per cm³, in per cent", "methods_and_checks": ["Each value is from VASP's force constants in that method, our T-matrix for one defect, and phono3py's Boltzmann equation, with our own sum over the three lowest branches. HSE06 and PBEsol take part of their force constants from r²SCAN, so the three aren't independent. Scattering by free carriers is left out, and for dopants that give them the measured added resistivity is typically four times r²SCAN's. For other impurities r²SCAN's is typically off by a factor of 1.6, either way. Both missed our pass mark of 1.5. Defects nearly always lower the conductivity, so the tally of signs says little here."], "members": [{"member": "C", "r²SCAN": 42.8, "HSE06": 45.8, "PBEsol": 48.3}, {"member": "Mg", "r²SCAN": 10.0, "HSE06": 9.5, "PBEsol": 17.6}, {"member": "Si", "note": "In r²SCAN the guest has moved 1.8 Å off the site of the Zn that it replaces, so it isn't a plain substitution, and is more like an interstitial beside a vacancy.", "r²SCAN": 43.7, "HSE06": 43.8, "PBEsol": 51.5}, {"member": "Fe", "r²SCAN": 5.7}, {"member": "Ge", "r²SCAN": 58.8, "HSE06": 57.7, "PBEsol": 65.9}, {"member": "Cd", "r²SCAN": 19.3, "HSE06": 17.2, "PBEsol": 23.8}, {"member": "Sn", "note": "In r²SCAN the guest has moved 1.7 Å off the site of the Zn that it replaces, so it isn't a plain substitution, and is more like an interstitial beside a vacancy.", "r²SCAN": 54.1, "HSE06": 53.9, "PBEsol": 61.3}], "agreement": {"margin": 1.0, "all methods": {"on_each_member's_sign": {"agree": 6, "disagree": 0}, "on_each_pair's_order": {"agree": 14, "disagree": 1}}, "HSE06 against r²SCAN": {"on_each_member's_sign": {"agree": 6, "disagree": 0}, "on_each_pair's_order": {"agree": 14, "disagree": 0, "too_close_to_tell": 1}, "mean_difference": -0.133, "mean_absolute_difference_as_percent_of_the_mean_size": 3.1, "mean_absolute_difference_in_changes_between_members_as_percent_of_their_mean_size": 8.4}, "PBEsol against r²SCAN": {"on_each_member's_sign": {"agree": 6, "disagree": 0}, "on_each_pair's_order": {"agree": 14, "disagree": 0, "too_close_to_tell": 1}, "mean_difference": 6.62, "mean_absolute_difference_as_percent_of_the_mean_size": 17.4, "mean_absolute_difference_in_changes_between_members_as_percent_of_their_mean_size": 6.6}}}, {"quantity": "the guest's mean stiffness against being moved alone, as a change in per cent from that of the atom that it replaces", "methods_and_checks": ["Each value is from VASP's force constants in that method, our T-matrix for one defect, and phono3py's Boltzmann equation, with our own sum over the three lowest branches. HSE06 and PBEsol take part of their force constants from r²SCAN, so the three aren't independent. Scattering by free carriers is left out, and for dopants that give them the measured added resistivity is typically four times r²SCAN's. For other impurities r²SCAN's is typically off by a factor of 1.6, either way. Both missed our pass mark of 1.5."], "members": [{"member": "C", "r²SCAN": 15.0, "HSE06": 26.0, "PBEsol": 18.0}, {"member": "Mg", "r²SCAN": 8.0, "HSE06": 7.0, "PBEsol": 2.0}, {"member": "Si", "note": "In r²SCAN the guest has moved 1.8 Å off the site of the Zn that it replaces, so it isn't a plain substitution, and is more like an interstitial beside a vacancy.", "r²SCAN": 5.0, "HSE06": 12.0, "PBEsol": -4.0}, {"member": "Fe", "r²SCAN": 22.0}, {"member": "Ge", "r²SCAN": 17.0, "HSE06": 20.0, "PBEsol": 15.0}, {"member": "Cd", "r²SCAN": 5.0, "HSE06": 5.0, "PBEsol": 3.0}, {"member": "Sn", "note": "In r²SCAN the guest has moved 1.7 Å off the site of the Zn that it replaces, so it isn't a plain substitution, and is more like an interstitial beside a vacancy.", "r²SCAN": 8.0, "HSE06": 10.0, "PBEsol": 3.0}], "agreement": {"margin": 2.0, "all methods": {"on_each_member's_sign": {"agree": 4, "disagree": 1, "too_close_to_tell": 1}, "on_each_pair's_order": {"agree": 8, "disagree": 2, "too_close_to_tell": 5}}, "HSE06 against r²SCAN": {"on_each_member's_sign": {"agree": 6, "disagree": 0}, "on_each_pair's_order": {"agree": 9, "disagree": 1, "too_close_to_tell": 5}, "mean_difference": 3.67, "mean_absolute_difference_as_percent_of_the_mean_size": 41.4, "mean_absolute_difference_in_changes_between_members_as_percent_of_their_mean_size": 91.1}, "PBEsol against r²SCAN": {"on_each_member's_sign": {"agree": 4, "disagree": 1, "too_close_to_tell": 1}, "on_each_pair's_order": {"agree": 10, "disagree": 0, "too_close_to_tell": 5}, "mean_difference": -3.5, "mean_absolute_difference_as_percent_of_the_mean_size": 46.6, "mean_absolute_difference_in_changes_between_members_as_percent_of_their_mean_size": 83.3}}}]}